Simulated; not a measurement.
{"defect": "a vacancy of O", "passivant": "2 H", "place": "0.8 Å into the amorphous Al₂O₃ from interface 1, the Ga face, (0001), of GaN under Al₂O₃", "stack": "Al₂O₃ on GaN(0001)", "series": ["the passivants of one O vacancy (at O157, a vacancy of O) in a stack of Al₂O₃ on GaN(0001), by the passivant", "2 H at the O vacancy of amorphous Al₂O₃ in a stack of Al₂O₃ on GaN(0001), by its depth at interface 1, the Ga face, (0001), of GaN under Al₂O₃"], "model": "The clean cell has 285 atoms and is 11.5 × 11.5 Å in the plane. It repeats 13 Å of GaN and 11 Å of amorphous Al₂O₃, with no vacuum. The cell is a periodic stack of 13 Å of GaN(0001), at its own r²SCAN lattice in the plane, and 11 Å of amorphous Al₂O₃, of about 3.2 g/cm³. The channel's two faces have 14 Ga–O, 12 N–Al, 3 N–H and 1 Ga–H bonds. The film has just enough oxygen to close every shell. The learned potentials NEP89 and PET-MAD melted the film and cooled it over about 110 ps, with restraints that kept the faces' chosen bonds, the layers and a small dipole, and hindered its crystallising. It was chosen from several such quenches for a clean gap and a weak field in the channel, in r²SCAN. r²SCAN made and undid 24 defects in it, to let it settle, and relaxed its atoms and its period. A real interface has many local structures, and this is only one model. The disorder of so small a cell leaves a built-in field of about 0.9 V/nm in the film, in HSE06, which shifts its levels with depth. The Al₂O₃ has partly ordered, following the crystal, with its O in five planes, so it is no true glass, though its band edges are taken as the glass's.", "method": "Plane-wave PAW DFT in our DFT code, with waves that fade out about a cutoff of 510 eV and end at 561, the one k-point (¼, ¼, ¼) and 0.01 eV of Gaussian smearing. The meta-GGA r²SCAN and the screened hybrid HSE06 each relaxed all the atoms, at a fixed lattice. The learned potential PET-MAD, which knows no charge, relaxed 50 starts of the bare defect and 56 with the passivant, and proposed their forms. Rough neutral single points, and then the relaxed states' orbitals, suggested which charges could be stable with the Fermi level between about -0.5 and 4.8 eV on HSE06's scale below. No charge past ±4 was tried, nor past ±2 in a cell that differs from the clean one only by an O atom or an added H. r²SCAN relaxed the likeliest forms, and any that were built by rule, with the charge +2, +1 or 0 when bare and +4, +3, +2, +1 or 0 with the passivant. In each charge that the bare defect or the passivated one held, it also relaxed any new form among the lowest two that another learned potential found from those forms and 32 or more distortions. For the bare and the passivated defect that search had two rounds, whose starts and forms are counted together, repeats included. The second had more and other distortions, and handed up to twice as many forms to r²SCAN. At the last, the search also started from lower forms that another search, or a reaction's path, had reached with the same atoms. At the last, one or more charges were also relaxed from the next charge's atoms. HSE06 relaxed the lowest of them, and further starts. Each charge's lowest state was then solved again with a free spin and a search for lower electronic states. A charge counts only if it stays at the defect, and its periodic images are removed by this study's own solution of Komsa and Pasquarello's model for layered dielectrics. The single points are only of the charges that HSE06 holds. So small a cell can't show a shallow level. A layer's band edges are calculated apart, in the same functional on a k-mesh, and lined up by the potential at its inner atoms. They are the bulk material's, and lack a thin layer's confinement, though a monolayer's are those of the lone sheet. A crystal's have r²SCAN's shift from spin–orbit coupling, which nothing else has, and a glass's lie in the tails of its bands. No energy has vibrations or temperature.", "known_errors": "Against 10 measured activation energies of H₂'s reaction with dangling bonds and of the H's loss, with zero-point terms, HSE06 was 0.35 eV off on average (16% of their size). That missed our marks, but beat predicting no change between like cases. The others' mean misses were: HISS 0.36 eV (17%), r²SCAN 0.39 eV (18%). At the Si and Ge of a channel, its barriers counted from H₂ in the gas were on average 0.33 eV too low (21%), and its energies to free an H atom 0.48 eV too high (18%). Some of the measured barriers count from H₂ dissolved in the oxide, which could move that first error by 0.1 eV (6%) either way. Those are all in Si, SiGe, SiC or SiO₂, and no other material's, passivant's or step's energy was checked. r²SCAN's anharmonic X–H stretches were on average 2.6% from 12 measured ones, some of them on free surfaces. That failed our check, as it did no better between like cases than predicting no change. Against 10 measured levels of dangling bonds at Si and SiC under SiO₂, HSE06 was 0.58 eV off on average (28% of the gap). That failed our check, as it did no better between like cases than predicting no change. On Si its +1/0 levels were on average 0.31 eV too low (28%), and its 0/−1 levels 0.13 eV too high (12%). On SiC those of a C adatom over a second-layer C, which may not be the measured centre, were 2.01 eV too high (62%). On the hollow site, which was tried afterwards, its +1/0 level was 0.43 eV too low (13%), and its 0/−1 level 0.92 eV too high (28%). Against 46 measured levels of main-group defects in bulk crystals, placed in the middle of such stacks' channels, HSE06 gave a value for 43, and was 0.13 eV off on average (7% of the gap). That missed our marks, but beat predicting no change between like cases. Against 24 measured levels of transition metals placed likewise, HSE06 was 0.18 eV off on average (13% of the gap). That passed our check. Against 9 measured levels in insulators, which are less surely assigned, HSE06 gave a value for 7, and was 0.54 eV off on average (8% of the insulator's calculated gap), mostly too low. That missed our marks, but beat predicting no change between like cases. Against 36 measured valence offsets at insulators, HSE06 was 0.73 eV off on average (36% of their size), mostly too low. That missed our marks, but beat predicting no change between like cases. HSE06's isotropic hyperfine couplings were a median of 22% from 9 measured ones. That missed our marks, but beat predicting no change between like cases. This stack's HSE06 barrier for holes from GaN into amorphous Al₂O₃, at its (0001) face, is 0.65 eV (60%) under the median of 5 laboratories' measurements, which span 1.4 eV. This stack's HSE06 barrier for holes from GaN into amorphous Al₂O₃, at its (000-1) face, is 0.56 eV (28%) under one laboratory's measurement. This stack's HSE06 barrier for electrons from GaN into amorphous Al₂O₃, at its (0001) face, is 0.40 eV (18%) under one laboratory's measurement. A 4×4 k-mesh moved r²SCAN's formation energies of seven defects by up to 0.03 eV (about 1%) in a stack on Si that is 12 Å wide, and a Si vacancy's by 0.18 eV (about 5%) in one of 11 Å. The search for forms had one round unless the method says two, and it can miss a lower one, above all in a glass. After one round, a harder search put some charge over 0.1 eV lower in r²SCAN in 18 of 70 random defects, by 0.55 eV on average (19% of those formation energies) and up to 1.3. After two, a third round did so in 8 of 50 others, by 0.47 eV on average (23% of those formation energies) and up to 1.0. A state with fewer than two unpaired electrons had our DFT code's light search for lower electronic states, and its standard one lowered none of 180 such states. In 139 defects, VASP's r²SCAN levels on the same structures differed by 0.02 eV on average (0.8% of the first layer's HSE06 gap). In 73 cases drawn at random, a wider search from another seed found a passivated form over 0.1 eV lower in r²SCAN for 21, by up to 3.44 eV (74% of its binding energy). In 69 cases, VASP's r²SCAN binding energy on the same structures differed by 0.03 eV on average (0.5%).", "notes": ["In HSE06's charge +4 the passivant has left the vacancy's neighbours, and bonds only to O161 and O278. That charge's energies and levels are those of the open vacancy with the passivant beside it.", "In HSE06's charge +3 the passivant has left the vacancy's neighbours, and bonds only to O161 and O278. That charge's energies and levels are those of the open vacancy with the passivant beside it.", "The lone interstitial: In HSE06's charge +1 it brings the new bonds O155–Al213, Al173–O243, O181–Al209 and O263–H286. In HSE06's charge −1 it brings the new bonds Al173–O243, Al192–O263 and Al252–H286. ", "Bare: No vacancy was annealed. An ionic glass can close up around an ionised one, so charge +2 may reach lower forms, which would raise its levels. In two bulk cells of amorphous IGZO, anneals gained 0.5 to 0.9 eV, though much of that may have been the glass's own ageing.", "Bare: The defect may have further levels in its own layer's wider gap, since a charge whose orbital lies in the bands of GaN can't be kept on it here.", "With the passivant: In r²SCAN charge +4 lies 0.37 eV lower, by its relaxation alone, once the defect has moved to a site nearby, which isn't counted here.", "With the passivant: The defect may have further levels in its own layer's wider gap, since a charge whose orbital lies in the bands of GaN can't be kept on it here.", "With the passivant: A level within about 1 eV of an edge of amorphous Al₂O₃ may be that of a carrier which the glass traps by itself, beside the defect.", "With the passivant: At a level outside the gap of GaN, one of the two charges would in time give its carrier to those bands. It stays at the defect here, since this thin cell's gap is wider or its own atoms hold it."], "conventions": "Edges, levels and orbitals count from each functional's own valence edge of GaN, where that layer comes nearest to the bare defect, though a lone interstitial inside that layer counts from the edge at its own place. A built-in field makes that edge vary with depth, which moves any energy that changes the charge. A binding energy is what it takes to remove the passivant, and a reaction energy is negative where passivation gives energy off. An energy at an edge or at mid-gap has the Fermi level there in GaN, and each defect in its lowest held charge. Atoms keep their numbers in the clean stack, added ones follow those, and z runs across the layers. Each near atom is at its periodic image nearest the defect, so a bond may cross the cell's edge. An IAO charge is an atom's charge in our DFT code's intrinsic atomic orbitals.", "band_edges_eV": {"HSE06": {"GaN": {"valence": 0.0, "conduction": 3.21}, "amorphous Al₂O₃": {"valence": -0.51, "conduction": 4.93}}, "HISS": {"GaN": {"valence": 0.0, "conduction": 4.06}, "amorphous Al₂O₃": {"valence": -0.75, "conduction": 5.76}}, "TASK": {"GaN": {"valence": 0.0, "conduction": 3.11}, "amorphous Al₂O₃": {"valence": -0.36, "conduction": 5.76}}, "r²SCAN": {"GaN": {"valence": 0.0, "conduction": 2.36}, "amorphous Al₂O₃": {"valence": -0.24, "conduction": 4.14}}, "G₀W₀ from HSE06, in the bulk crystal, on HSE06's scale, with no like correction to the defect's levels": {"known_error": "G₀W₀'s edges aren't shown to be better than the hybrids'. It has no vertex terms or vibrations, its gap of Si is 1.41 eV, or 26% over the 1.12 measured at room temperature, and a start from r²SCAN made seven crystals' gaps 6 to 15% narrower.", "GaN": {"valence": -0.8, "conduction": 3.11}}}, "binding_energy_eV": {"against 2 free H atoms": {"with both in charge +2": {"HSE06": 5.26, "HISS": 5.48, "r²SCAN": 5.39}, "with both in charge +1": {"HSE06": 3.43, "HISS": 3.54}, "with both in charge 0": {"HSE06": 4.62, "HISS": 4.79, "r²SCAN": 4.83}, "at the valence edge": {"HSE06": 6.63, "HISS": 7.64, "r²SCAN": 5.42}, "at mid-gap": {"HSE06": 5.26, "HISS": 5.48, "r²SCAN": 5.39}, "at the conduction edge": {"HSE06": 4.62, "HISS": 4.79, "r²SCAN": 4.83}}, "against 2 separate atoms of interstitial H, as found at one place 5.1 Å into the amorphous Al₂O₃": {"at the conduction edge, where HSE06 gives that the charge −1": {"HSE06": 0.67}}}, "reaction_energy_at_mid-gap_eV": {"exchanging atoms with H₂ molecules": {"HISS": -0.96, "r²SCAN": -0.72}}, "effect on the gap of GaN": {"bare, it has a deep level in the gap; with the passivant, it has a deep level in the gap, but in charge +4 the passivant has left the vacancy": ["HSE06", "HISS", "r²SCAN"], "bare, it has a deep level in the gap; with the passivant, it has a deep level in the gap": ["TASK"]}, "lowest_held_charges_as_the_Fermi_level_rises_through_that_gap": {"bare": {"HSE06": ["+2", "0"], "HISS": ["+2", "0"], "TASK": ["+2", "0"], "r²SCAN": ["+2", "0"]}, "passivated": {"HSE06": ["+4", "+2", "0"], "HISS": ["+4", "+2", "0"], "TASK": ["+2", "0"], "r²SCAN": ["+4", "+2", "0"]}}, "charge_transition_levels_eV": {"bare": {"+2/+1, which are never the lowest together in HSE06": {"HSE06": 2.27, "HISS": 2.66, "TASK": 1.9, "r²SCAN": 1.62}, "+2/0": {"HSE06": 2.05, "HISS": 2.47, "TASK": 1.64, "r²SCAN": 1.46}, "+1/0, which are never the lowest together in HSE06": {"HSE06": 1.82, "HISS": 2.29, "TASK": 1.38, "r²SCAN": 1.3}}, "passivated": {"+4/+3, which are never the lowest together in HSE06": {"HSE06": 1.52, "HISS": 2.02, "TASK": 0.83, "r²SCAN": 0.81}, "+4/+2": {"HSE06": 0.68, "HISS": 1.08, "TASK": -0.15, "r²SCAN": 0.01}, "+3/+2, which are never the lowest together in HSE06": {"HSE06": -0.15, "HISS": 0.13, "TASK": -1.13, "r²SCAN": -0.78}, "+2/+1, which are never the lowest together in HSE06": {"HSE06": 4.11, "HISS": 4.6, "TASK": 3.8}, "+2/0": {"HSE06": 2.37, "HISS": 2.82, "TASK": 1.85, "r²SCAN": 1.74}, "+1/0, which are never the lowest together in HSE06": {"HSE06": 0.63, "HISS": 1.04, "TASK": -0.1}}}, "agreement_of_the_functionals": {"spread_of_the_binding_energy_at_mid-gap": "0.22 eV, or 4% of HSE06's binding energy", "all_give_the_reaction_with_the_elements_one_sign": true}, "bare_at_mid-gap_in_HSE06": [{"charge": "+2", "net_spin_moment_mu_B": 0, "atoms": [{"atom": "Al214", "bonds_angstrom": {"O206": 1.761, "O177": 1.767, "O156": 1.781, "O161": 1.812}, "bond_angles_degrees": [89.7, 100.7, 103.4, 114.2, 121.6, 126.7], "iao_charge": 1.32, "iao_charge_in_the_clean_stack": 1.34}, {"atom": "Ga142", "bonds_angstrom": {"N129": 1.866, "N128": 1.869, "N124": 1.869}, "bond_angles_degrees": [115.3, 118.7, 119.7], "iao_charge": 0.95, "iao_charge_in_the_clean_stack": 0.93}, {"atom": "Al200", "bonds_angstrom": {"O278": 1.693, "O162": 1.742, "O161": 1.798, "O232": 1.841}, "bond_angles_degrees": [96.0, 96.1, 107.9, 111.3, 121.5, 126.3], "iao_charge": 1.34, "iao_charge_in_the_clean_stack": 1.29}, {"atom": "O161", "bonds_angstrom": {"Al200": 1.798, "Al214": 1.812, "Ga146": 2.047}, "bond_angles_degrees": [108.8, 118.2, 132.6], "iao_charge": -0.85, "iao_charge_in_the_clean_stack": -0.83}, {"atom": "Al211", "bonds_angstrom": {"O165": 1.712, "O164": 1.752, "O267": 1.776, "O232": 1.863}, "bond_angles_degrees": [94.4, 100.1, 103.4, 103.9, 112.9, 135.5], "iao_charge": 1.31, "iao_charge_in_the_clean_stack": 1.3}, {"atom": "O177", "bonds_angstrom": {"Al214": 1.767, "Al255": 1.867, "Al174": 2.076}, "bond_angles_degrees": [91.6, 131.1, 131.7], "iao_charge": -0.88, "iao_charge_in_the_clean_stack": -0.92}, {"atom": "Al228", "bonds_angstrom": {"O171": 1.747, "O158": 1.82, "O155": 1.898, "O162": 1.909, "O212": 2.102}, "iao_charge": 1.32, "iao_charge_in_the_clean_stack": 1.34}, {"atom": "O278", "bonds_angstrom": {"Al200": 1.693, "Al218": 1.712}, "bond_angles_degrees": [136.8], "iao_charge": -0.92, "iao_charge_in_the_clean_stack": -0.91}], "distances_across_the_defect_angstrom": {"Al214–Al200": 2.94, "Al214–Ga142": 3.56, "Ga142–Al200": 3.98}, "new_bonds_angstrom": {"O155–Al228": 1.9, "O161–Al214": 1.81, "Al174–O177": 2.08, "O181–Al209": 2.25, "O212–Al228": 2.1, "O217–Al276": 1.88}, "broken_bonds_angstrom": {"O161–Al211": 3.23, "O177–Al200": 2.98, "Al228–O278": 2.44}, "largest_move_of_a_host_atom_angstrom": {"within 5 Å": 1.15, "beyond": 0.44}, "included_correction_for_periodic_images_eV": 0.43}], "passivated_in_HSE06": [{"charge": "+4", "net_spin_moment_mu_B": 0, "atoms": [{"atom": "H286", "bonds_angstrom": {"O161": 1.004}, "iao_charge": 0.39}, {"atom": "H287", "bonds_angstrom": {"O278": 0.968}, "iao_charge": 0.41}, {"atom": "Al214", "bonds_angstrom": {"O177": 1.734, "O156": 1.818, "O238": 1.82, "O206": 1.827}, "bond_angles_degrees": [84.3, 94.9, 100.2, 104.1, 133.3, 149.3], "iao_charge": 1.36, "iao_charge_in_the_clean_stack": 1.34}, {"atom": "Ga142", "bonds_angstrom": {"N129": 1.86, "N124": 1.866, "N128": 1.87}, "bond_angles_degrees": [118.4, 119.0, 120.4], "iao_charge": 0.92, "iao_charge_in_the_clean_stack": 0.93}, {"atom": "Al200", "bonds_angstrom": {"O162": 1.762, "O177": 1.791, "O232": 1.823, "O278": 1.839}, "bond_angles_degrees": [93.0, 94.4, 99.5, 108.7, 113.9, 141.3], "iao_charge": 1.34, "iao_charge_in_the_clean_stack": 1.29}, {"atom": "O161", "bonds_angstrom": {"H286": 1.004, "Al211": 1.845, "Ga146": 1.93}, "bond_angles_degrees": [111.1, 111.7, 123.5], "iao_charge_in_the_clean_stack": -0.83}, {"atom": "O177", "bonds_angstrom": {"Al214": 1.734, "Al200": 1.791}, "bond_angles_degrees": [160.3], "iao_charge": -0.92, "iao_charge_in_the_clean_stack": -0.92}, {"atom": "Al255", "bonds_angstrom": {"O246": 1.746, "O175": 1.782, "O185": 1.787, "O232": 1.874}, "bond_angles_degrees": [85.1, 101.8, 102.9, 107.2, 108.9, 138.3], "iao_charge": 1.36, "iao_charge_in_the_clean_stack": 1.32}], "distances_across_the_defect_angstrom": {"Al214–Al200": 3.47, "Ga142–Al200": 4.05, "Al214–Ga142": 4.09}, "new_bonds_angstrom": {"O155–Al228": 1.86, "O161–H286": 1.0, "O212–Al228": 2.01, "Al214–O238": 1.82, "O215–Al218": 2.11, "O278–H287": 0.97}, "broken_bonds_angstrom": {"O161–Al200": 2.29, "O177–Al255": 2.83, "O212–Al230": 2.39, "Al228–O278": 2.62, "O238–Al279": 2.58}, "largest_move_of_a_host_atom_angstrom": {"within 5 Å": 0.82, "beyond": 0.25}, "localised_orbitals": [{"eV": 2.69, "spin": "both", "filling": 0.0, "share_on_the_near_atoms": 0.43, "largest_shares": {"Ga142": 0.17, "N124": 0.05, "N128": 0.05, "Al214": 0.04}}], "included_correction_for_periodic_images_eV": 1.66}, {"charge": "+3", "net_spin_moment_mu_B": 1, "atoms": [{"atom": "H286", "bonds_angstrom": {"O161": 0.974}, "iao_charge": 0.41}, {"atom": "H287", "bonds_angstrom": {"O278": 0.968}, "iao_charge": 0.41}, {"atom": "Al214", "bonds_angstrom": {"O177": 1.778, "O206": 1.821, "O156": 1.824, "O238": 1.841}, "bond_angles_degrees": [84.2, 97.2, 100.0, 109.0, 121.7, 146.3], "iao_charge": 1.3, "iao_charge_in_the_clean_stack": 1.34}, {"atom": "Ga142", "bonds_angstrom": {"N129": 1.937, "N124": 1.943, "N128": 1.944}, "bond_angles_degrees": [109.2, 109.8, 110.0], "iao_charge": 0.6, "iao_charge_in_the_clean_stack": 0.93}, {"atom": "Al200", "bonds_angstrom": {"O162": 1.786, "O232": 1.837, "O278": 1.878, "O177": 1.894, "O161": 2.127}, "iao_charge": 1.28, "iao_charge_in_the_clean_stack": 1.29}, {"atom": "O212", "bonds_angstrom": {"Al213": 1.766, "Al231": 1.912, "Al228": 2.033}, "bond_angles_degrees": [93.2, 115.5, 116.3], "iao_charge": -0.87, "iao_charge_in_the_clean_stack": -0.87}, {"atom": "Al230", "bonds_angstrom": {"O225": 1.802, "O197": 1.807, "O151": 1.816, "O158": 1.847}, "bond_angles_degrees": [92.1, 93.9, 96.7, 101.3, 112.2, 146.4], "iao_charge": 1.32, "iao_charge_in_the_clean_stack": 1.31}, {"atom": "Al228", "bonds_angstrom": {"O171": 1.749, "O158": 1.84, "O155": 1.885, "O162": 2.001, "O212": 2.033}, "iao_charge": 1.32, "iao_charge_in_the_clean_stack": 1.34}], "distances_across_the_defect_angstrom": {"Al214–Al200": 3.28, "Ga142–Al200": 3.54, "Al214–Ga142": 3.7}, "new_bonds_angstrom": {"O155–Al228": 1.88, "O161–H286": 0.97, "O212–Al228": 2.03, "Al214–O238": 1.84, "O215–Al218": 2.27, "O278–H287": 0.97}, "broken_bonds_angstrom": {"O212–Al230": 2.43, "Al228–O278": 2.57, "O238–Al279": 2.56}, "largest_move_of_a_host_atom_angstrom": {"within 5 Å": 0.65, "beyond": 0.23}, "hirshfeld_spins": {"Ga142": 0.39, "Al200": 0.09, "Al214": 0.08, "N128": 0.07}, "hyperfine_couplings_MHz": [{"atom": "Ga142", "isotope": "Ga-69", "isotropic": 1194.2, "principal_values": [1108.4, 1109.0, 1365.1]}, {"atom": "N128", "isotope": "N-14", "isotropic": 22.7, "principal_values": [19.1, 19.2, 29.7]}, {"atom": "Al200", "isotope": "Al-27", "isotropic": 20.1, "principal_values": [16.8, 16.9, 26.5]}, {"atom": "N124", "isotope": "N-14", "isotropic": 16.9, "principal_values": [13.9, 13.9, 22.7]}], "localised_orbitals": [{"eV": 0.39, "spin": "up", "filling": 1.0, "share_on_the_near_atoms": 0.72, "largest_shares": {"Ga142": 0.37, "N128": 0.08, "N129": 0.07, "N124": 0.07}}, {"eV": 2.24, "spin": "down", "filling": 0.0, "share_on_the_near_atoms": 0.68, "largest_shares": {"Ga142": 0.33, "Al200": 0.06, "Al214": 0.06, "N128": 0.06}}], "included_correction_for_periodic_images_eV": 1.0}, {"charge": "+2", "net_spin_moment_mu_B": 0, "atoms": [{"atom": "H286", "bonds_angstrom": {"Ga142": 1.662}, "iao_charge": -0.19}, {"atom": "H287", "bonds_angstrom": {"O278": 0.968}, "iao_charge": 0.41}, {"atom": "Al214", "bonds_angstrom": {"O177": 1.757, "O156": 1.811, "O206": 1.836, "O238": 1.857}, "bond_angles_degrees": [83.5, 96.3, 98.6, 116.4, 120.7, 140.8], "iao_charge": 1.34, "iao_charge_in_the_clean_stack": 1.34}, {"atom": "Ga142", "bonds_angstrom": {"H286": 1.662, "N129": 1.925, "N128": 1.928, "N124": 1.939}, "bond_angles_degrees": [103.5, 107.8, 109.4, 110.6, 111.2, 114.2], "iao_charge": 0.74, "iao_charge_in_the_clean_stack": 0.93}, {"atom": "Al200", "bonds_angstrom": {"O162": 1.839, "O161": 1.844, "O232": 1.866, "O177": 1.948, "O278": 1.959}, "iao_charge": 1.27, "iao_charge_in_the_clean_stack": 1.29}, {"atom": "O212", "bonds_angstrom": {"Al213": 1.763, "Al231": 1.895, "Al228": 2.094}, "bond_angles_degrees": [92.7, 116.0, 116.4], "iao_charge": -0.87, "iao_charge_in_the_clean_stack": -0.87}, {"atom": "Al230", "bonds_angstrom": {"O197": 1.796, "O225": 1.807, "O151": 1.816, "O158": 1.852}, "bond_angles_degrees": [93.3, 94.1, 97.6, 101.5, 112.3, 145.0], "iao_charge": 1.32, "iao_charge_in_the_clean_stack": 1.31}, {"atom": "Al228", "bonds_angstrom": {"O171": 1.752, "O158": 1.852, "O155": 1.908, "O162": 1.938, "O212": 2.094}, "iao_charge": 1.31, "iao_charge_in_the_clean_stack": 1.34}], "distances_across_the_defect_angstrom": {"Al214–Al200": 3.18, "Ga142–Al200": 3.44, "Al214–Ga142": 3.76}, "new_bonds_angstrom": {"Ga142–H286": 1.66, "O155–Al228": 1.91, "O212–Al228": 2.09, "Al214–O238": 1.86, "O278–H287": 0.97}, "broken_bonds_angstrom": {"O212–Al230": 2.45, "Al228–O278": 2.48, "O238–Al279": 2.53}, "largest_move_of_a_host_atom_angstrom": {"within 5 Å": 0.6, "beyond": 0.21}, "included_correction_for_periodic_images_eV": 0.44, "near_atoms_angstrom": {"H286": [0.05, 0.47, 0.03], "Ga142": [-0.18, 0.49, -1.62], "Al214": [0.42, -1.51, 1.51], "Al200": [1.71, 1.37, 1.11], "O206": [-1.2, -0.81, 2.01], "O177": [1.4, -0.22, 2.19], "N128": [1.12, -0.77, -2.28], "O156": [1.18, -2.48, 0.19], "H287": [-0.48, 1.9, 1.99], "O161": [2.86, 0.36, 0.08], "N124": [-1.96, -0.06, -2.18], "Ga141": [-2.55, -1.69], "Al276": [-2.83, -0.7, 1.21], "N129": [0.2, 2.27, -2.24], "O278": [0.38, 2.22, 2.28], "O153": [-2.52, -2.03, 0.1], "O162": [1.54, 2.95, 0.18], "Ga138": [-2.42, -1.87, -1.74], "Ga147": [1.97, 2.82, -1.65], "O238": [0.29, -3.15, 2.36], "N123": [-1.04, -3.11, -2.22], "O158": [-1.14, 3.84, 0.35], "O232": [3.26, 1.58, 2.14], "Al228": [0.51, 4.36, 1.02], "O197": [-2.87, 2.54, 2.47], "Al230": [-2.61, 4.0, 1.46], "Al213": [-0.87, -4.53, 1.93], "O151": [-3.97, 3.59, 0.33], "O171": [1.6, 4.65, 2.37], "O155": [1.39, -5.44, 0.21], "O212": [-0.76, 5.32, 2.38], "Al231": [0.52, 5.25, 3.77], "O225": [-3.6, 5.15, 2.44]}}, {"charge": "+1", "net_spin_moment_mu_B": 1, "atoms": [{"atom": "H286", "bonds_angstrom": {"Ga142": 1.736}, "iao_charge": -0.05}, {"atom": "H287", "bonds_angstrom": {"Al214": 1.795}, "iao_charge": -0.07}, {"atom": "Al214", "bonds_angstrom": {"O177": 1.783, "H287": 1.795, "O156": 1.832, "O238": 1.875, "O206": 1.879}, "iao_charge": 1.23, "iao_charge_in_the_clean_stack": 1.34}, {"atom": "Ga142", "bonds_angstrom": {"H286": 1.736, "N129": 1.901, "N128": 1.914, "N124": 1.921}, "bond_angles_degrees": [100.7, 105.1, 106.8, 111.9, 115.0, 115.5], "iao_charge": 0.77, "iao_charge_in_the_clean_stack": 0.93}, {"atom": "Al200", "bonds_angstrom": {"O162": 1.842, "O232": 1.848, "O161": 1.854, "O278": 1.856, "O177": 1.905}, "iao_charge": 1.28, "iao_charge_in_the_clean_stack": 1.29}, {"atom": "O238", "bonds_angstrom": {"Al283": 1.796, "Al213": 1.859, "Al214": 1.875}, "bond_angles_degrees": [112.5, 113.6, 126.7], "iao_charge": -0.86, "iao_charge_in_the_clean_stack": -0.88}, {"atom": "Al279", "bonds_angstrom": {"O155": 1.752, "O180": 1.798, "O160": 1.805, "O156": 1.817}, "bond_angles_degrees": [91.6, 104.2, 105.2, 109.6, 115.2, 128.2], "iao_charge": 1.32, "iao_charge_in_the_clean_stack": 1.31}], "distances_across_the_defect_angstrom": {"Al214–Al200": 3.18, "Ga142–Al200": 3.62, "Al214–Ga142": 3.9}, "new_bonds_angstrom": {"Ga142–H286": 1.74, "Al214–O238": 1.88, "Al214–H287": 1.8}, "broken_bonds_angstrom": {"O238–Al279": 2.55}, "largest_move_of_a_host_atom_angstrom": {"within 5 Å": 0.59, "beyond": 0.18}, "hirshfeld_spins": {"H287": 0.23, "H286": 0.16, "Ga142": 0.14, "Al214": 0.14}, "hyperfine_couplings_MHz": [{"atom": "H287", "isotope": "H-1", "isotropic": 565.1, "principal_values": [551.9, 556.5, 586.7]}, {"atom": "Ga142", "isotope": "Ga-69", "isotropic": 363.2, "principal_values": [322.8, 325.6, 441.1]}, {"atom": "H286", "isotope": "H-1", "isotropic": 269.6, "principal_values": [254.3, 260.3, 294.1]}, {"atom": "Al214", "isotope": "Al-27", "isotropic": 155.9, "principal_values": [140.9, 141.6, 185.3]}], "localised_orbitals": [{"eV": 0.65, "spin": "up", "filling": 1.0, "share_on_the_near_atoms": 0.93, "largest_shares": {"H287": 0.3, "H286": 0.27, "N129": 0.07, "Ga142": 0.06}}, {"eV": 3.02, "spin": "down", "filling": 0.0, "share_on_the_near_atoms": 0.91, "largest_shares": {"H287": 0.3, "H286": 0.23, "Ga142": 0.08, "Al214": 0.06}}], "included_correction_for_periodic_images_eV": 0.11}, {"charge": "0", "net_spin_moment_mu_B": 0, "atoms": [{"atom": "H286", "bonds_angstrom": {"Ga142": 1.638, "Al200": 1.884}, "bond_angles_degrees": [138.1], "iao_charge": -0.18}, {"atom": "H287", "bonds_angstrom": {"Al214": 1.667}, "iao_charge": -0.27}, {"atom": "Al214", "bonds_angstrom": {"H287": 1.667, "O177": 1.817, "O156": 1.867, "O206": 1.927, "O238": 1.931}, "iao_charge": 1.19, "iao_charge_in_the_clean_stack": 1.34}, {"atom": "Ga142", "bonds_angstrom": {"H286": 1.638, "N128": 1.935, "N124": 1.962, "N129": 1.967}, "bond_angles_degrees": [96.3, 107.8, 108.5, 109.4, 111.6, 122.2], "iao_charge": 0.76, "iao_charge_in_the_clean_stack": 0.93}, {"atom": "Al200", "bonds_angstrom": {"O278": 1.863, "O162": 1.867, "O161": 1.874, "H286": 1.884, "O177": 1.922, "O232": 1.925}, "iao_charge": 1.23, "iao_charge_in_the_clean_stack": 1.29}, {"atom": "O238", "bonds_angstrom": {"Al283": 1.788, "Al213": 1.831, "Al214": 1.931}, "bond_angles_degrees": [112.9, 115.2, 126.0], "iao_charge": -0.87, "iao_charge_in_the_clean_stack": -0.88}, {"atom": "Al279", "bonds_angstrom": {"O156": 1.766, "O155": 1.771, "O180": 1.792, "O160": 1.797}, "bond_angles_degrees": [93.3, 101.2, 109.2, 109.6, 115.7, 124.1], "iao_charge": 1.32, "iao_charge_in_the_clean_stack": 1.31}], "distances_across_the_defect_angstrom": {"Al214–Al200": 3.14, "Ga142–Al200": 3.29, "Al214–Ga142": 3.51}, "new_bonds_angstrom": {"Ga142–H286": 1.64, "Al200–H286": 1.88, "Al214–O238": 1.93, "Al214–H287": 1.67}, "broken_bonds_angstrom": {"O238–Al279": 2.64}, "largest_move_of_a_host_atom_angstrom": {"within 5 Å": 0.52, "beyond": 0.26}, "localised_orbitals": [{"eV": -0.25, "spin": "both", "filling": 1.0, "share_on_the_near_atoms": 0.7, "largest_shares": {"H287": 0.28, "H286": 0.09, "N129": 0.06, "O156": 0.06}}], "included_correction_for_periodic_images_eV": 0.0}], "hydrogen's_vibrations_in_r²SCAN": {"charge": "+2", "stretches_with_only_that_bond's_atoms_moving_per_cm": [{"bond": "Ga142–H286", "length_angstrom": 1.654, "with_H": {"harmonic": 1584, "anharmonic_fundamental": 1553}, "with_D": {"harmonic": 1129, "anharmonic_fundamental": 1112}}, {"bond": "O278–H287", "length_angstrom": 0.971, "with_H": {"harmonic": 3658, "anharmonic_fundamental": 3478}, "with_D": {"harmonic": 2663, "anharmonic_fundamental": 2567}}], "harmonic_modes_of_its_H_with_all_other_atoms_held_per_cm": [636, 691, 743, 984, 1584, 3559], "their_zero_point_energy_eV": {"H": 0.508, "D": 0.359}}, "higher_forms_with_the_passivant": {"charge +4": {"r²SCAN": [{"eV_higher": 0.97, "net_spin_moment_mu_B": 0, "new_bonds_angstrom": {"O155–Al228": 1.86, "O156–H287": 0.97, "O161–Al214": 1.78, "O177–H286": 0.99, "O181–Al209": 2.2, "O212–Al228": 2.08, "O217–Al276": 1.9}, "broken_bonds_angstrom": {"Ga141–O156": 2.45, "O161–Al211": 3.25, "O177–Al200": 3.08, "Al228–O278": 2.73}}]}, "charge +3": {"r²SCAN": [{"eV_higher": 0.6, "net_spin_moment_mu_B": 1, "new_bonds_angstrom": {"O155–Al213": 2.08, "O156–H286": 1.01, "O212–Al228": 2.02, "Al214–O238": 1.83, "O215–Al218": 2.24, "O278–H287": 0.98}, "broken_bonds_angstrom": {"O212–Al230": 2.35}}, {"eV_higher": 0.8, "net_spin_moment_mu_B": 1, "new_bonds_angstrom": {"O155–Al213": 2.05, "O161–H286": 0.98, "O177–H287": 0.97, "O212–Al228": 2.1, "Al214–O238": 1.83}, "broken_bonds_angstrom": {"O177–Al255": 2.66}}]}, "charge +2": {"HSE06": [{"eV_higher": 0.17, "net_spin_moment_mu_B": 0, "new_bonds_angstrom": {"Ga142–H287": 1.66, "O155–Al213": 2.06, "O161–H286": 0.98, "Al214–O238": 1.86}}], "r²SCAN": [{"eV_higher": 0.16, "net_spin_moment_mu_B": 0, "new_bonds_angstrom": {"Ga142–H287": 1.65, "O155–Al213": 2.06, "O161–H286": 0.98, "Al214–O238": 1.86}}, {"eV_higher": 0.39, "net_spin_moment_mu_B": 0, "new_bonds_angstrom": {"Ga142–H287": 1.64, "O155–Al213": 2.08, "O177–H286": 0.99, "Al214–O238": 1.86}, "broken_bonds_angstrom": {"O177–Al255": 2.46}}, {"eV_higher": 0.45, "net_spin_moment_mu_B": 0, "new_bonds_angstrom": {"Ga142–H287": 1.67, "O155–Al213": 2.06, "Al214–O238": 1.88, "O246–H286": 0.98}}, {"eV_higher": 0.5, "net_spin_moment_mu_B": 0, "new_bonds_angstrom": {"Ga142–H287": 1.65, "O155–Al213": 2.06, "O156–H286": 1.03, "Al214–O238": 1.83}}, {"eV_higher": 0.7, "net_spin_moment_mu_B": 0, "new_bonds_angstrom": {"Ga142–H287": 1.64, "O155–Al213": 2.04, "O177–H286": 0.97, "Al214–O238": 1.85}, "broken_bonds_angstrom": {"O177–Al255": 2.38}}, {"eV_higher": 1.56, "net_spin_moment_mu_B": 0, "new_bonds_angstrom": {"Ga142–Al214": 2.52, "O155–Al228": 1.96, "O156–H287": 1.0, "O161–H286": 0.97, "O171–Al279": 1.95, "O212–Al228": 2.02}, "broken_bonds_angstrom": {"O156–Al279": 3.22, "O161–Al200": 2.34, "O169–Al224": 2.6}}, {"eV_higher": 1.63, "net_spin_moment_mu_B": 0, "new_bonds_angstrom": {"O155–Al228": 1.88, "O161–H286": 0.98, "Al214–O238": 1.9, "O278–H287": 0.97}, "broken_bonds_angstrom": {"Al228–O278": 2.53, "O238–Al279": 2.58}}, {"eV_higher": 1.85, "net_spin_moment_mu_B": 0, "new_bonds_angstrom": {"Ga142–Al214": 2.68, "O155–Al228": 1.95, "O156–H286": 0.98, "O212–Al228": 2.09, "O278–H287": 0.97}}, {"eV_higher": 2.48, "net_spin_moment_mu_B": 0, "new_bonds_angstrom": {"O155–Al213": 2.06, "O161–H286": 0.99, "O177–H287": 0.97, "Al214–O238": 1.97}, "broken_bonds_angstrom": {"O177–Al255": 2.3}}, {"eV_higher": 2.58, "net_spin_moment_mu_B": 0, "new_bonds_angstrom": {"Ga142–Al214": 2.53, "O155–Al228": 2.04, "O161–Al214": 1.82, "O177–H286": 0.97, "O206–H287": 0.97, "O212–Al228": 2.04}, "broken_bonds_angstrom": {"O206–Al214": 3.23}}, {"eV_higher": 2.75, "net_spin_moment_mu_B": 0, "new_bonds_angstrom": {"Ga142–Al214": 2.67, "O155–Al213": 2.06, "O161–H287": 0.98, "O206–H286": 1.0, "O212–Al228": 2.1}}]}, "charge 0": {"r²SCAN": [{"eV_higher": 0.48, "net_spin_moment_mu_B": 0, "new_bonds_angstrom": {"Ga142–H287": 1.58, "O155–Al213": 2.1, "Al200–H286": 1.73, "Al214–O238": 2.05, "Al214–H286": 1.72}}, {"eV_higher": 1.19, "net_spin_moment_mu_B": 0, "new_bonds_angstrom": {"Ga141–Al214": 2.69, "Ga142–H287": 1.64, "O155–Al213": 2.03, "O156–H286": 0.97, "Al178–O217": 2.2, "Al214–O238": 1.95}, "broken_bonds_angstrom": {"Ga141–O156": 2.72}}]}}, "charges_tried_and_not_held_with_the_passivant": {"r²SCAN": {"+1": "an electron lay in the stack's own empty states, wholly or in part"}}, "run_times": ["r²SCAN relaxation in our DFT code, 73 runs (284 to 286 atoms): 83 to 1,077 s each on 16 vCPUs (AMD EPYC, Intel Xeon, Intel Xeon 6975P-C).", "search of the defect's forms with the learned potential PET-MAD, 6 runs (284 to 286 atoms): 222 to 589 s each on 16 vCPUs (AMD EPYC, Intel Xeon).", "r²SCAN single point with a search for lower states in our DFT code, 12 runs (284 to 286 atoms): 130 to 814 s each on 16 vCPUs (AMD EPYC, Intel Xeon).", "r²SCAN rough single points on the proposed forms in our DFT code, 13 runs (284 to 286 atoms): 98 to 394 s each on 16 vCPUs (AMD EPYC, Intel Xeon).", "relaxations with a learned potential, and not DFT, 20 runs (284 to 286 atoms): 8 to 20 s each on one shared H100.", "HSE06 relaxation in our DFT code, 3 runs (284 to 285 atoms): 342 to 459 s each on 16 vCPUs (AMD EPYC, Intel Xeon).", "HSE06 single point with a search for lower states in our DFT code (285 atoms): 611 s on 32 vCPUs (AMD EPYC).", "HSE06 relaxation in our DFT code (284 atoms): 894 s on 32 vCPUs (Intel Xeon).", "HSE06 single point with a search for lower states in our DFT code, 6 runs (284 to 286 atoms): 35 to 58 s each on one H200.", "r²SCAN single point with a search for lower states in our DFT code, 3 runs (286 atoms): 13 to 23 s each on one H100.", "r²SCAN relaxation in our DFT code, 12 runs (285 to 286 atoms): 9 to 23 s each on one H100.", "HSE06 relaxation in our DFT code, 9 runs (286 atoms): 13 to 87 s each on one H100.", "HSE06 single point with a search for lower states in our DFT code, 6 runs (286 atoms): 41 to 67 s each on one H100.", "HISS single point with a search for lower states in our DFT code, 3 runs (284 atoms): 52 to 85 s each on one H200.", "HISS single point with a search for lower states in our DFT code (285 atoms): 607 s on 32 vCPUs (AMD EPYC).", "TASK single point with a search for lower states in our DFT code, 4 runs (284 to 285 atoms): 130 to 460 s each on 16 vCPUs (AMD EPYC, Intel Xeon).", "HISS single point with a search for lower states in our DFT code, 5 runs (286 atoms): 55 to 85 s each on one H100.", "TASK single point with a search for lower states in our DFT code, 5 runs (286 atoms): 13 to 21 s each on one H100.", "r²SCAN displacements of hydrogen in our DFT code (286 atoms): 1,940 s on 16 vCPUs (AMD EPYC 9755).", "HSE06 relaxation in our DFT code, 5 runs (286 atoms): 15 to 42 s each on one H200."]}